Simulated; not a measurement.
{"series": "Scattering at Al(100), with one point defect in a cell", "what_changes": "the defect", "about": "These values are gathered from the members' own records, and the series may have further members that aren't given here. A pair of members is compared in the methods that have both. The methods disagree on it if two put it in opposite orders, each by more than any stated margin, and it's otherwise too close to tell if one is within that margin. Signs are counted likewise. A percentage is null where the mean size is within the margin. Agreement between methods doesn't show that they're right.", "quantities": [{"quantity": "drift_lost", "methods_and_checks": ["Plane-wave PAW DFT in the DFT code gave the probabilities with which the face reflects each Bloch state at the Fermi level of a half-infinite crystal into each other one. Boltzmann's equation then gave what that costs a current along the face, with the crystal's own band velocities and one mean free path for all states. Nothing is fitted. Structures were relaxed in r²SCAN (with rVV10 under a sheet), in cells about 1 nm wide, but for steps and ordered layers. A learned potential first relaxed any defects and roughness, and annealed or melted any cover that was laid at random, which may have ordered. All methods share those structures. Faces and their endings were chosen by their geometry, and not by their energies. drift_lost is 0 for a face that keeps every electron's velocity along it, and 1 for a diffuse one, and it passes 1 where electrons are turned back. One minus it is the specularity that gives a thick film the same resistivity under Fuchs' boundary condition on this crystal's own Fermi surface. That isn't the one that the free-electron formula would fit, nor the share that keeps its wavevector. The added resistivity times the thickness is for one such face on a film that is much thicker than the mean free path, and doesn't depend on that path. Both are means over the current's directions in the face, unless one is named. A point defect's cross-section is the rise in drift_lost over the flat bare face's, times the area for each defect. The atoms are frozen. Left out are roughness on scales beyond the cell, any conduction by surface states or by a covering layer itself, collisions while an electron lingers at the face, and a thin film's own quantised bands. This method missed its lab check. The main method differed from 14 measured rises in resistivity of thin single-crystal films, of 6 elemental metals, by a factor of 1.8 on average (all too low), with a guessed roughness or cover and the other face diffuse. In the one magnet it was over fourfold too low. It differed from 12 measured effects of covering or roughening a face by a factor of 2.0 on average, and on differences between one metal's covers did hardly better than predicting none. Nearly all of those measurements are from one laboratory. No compound has a firm check. Earlier calculations of scattering at faces missed too. For adsorbates in eight small cells, a cutoff of 570 eV, a thicker slab and a denser self-consistent mesh each moved drift_lost by at most 1.5%, four times the summed k-points by at most 3% (but one bare face's by 7%), and a deeper and finer relaxation by at most 6%. Cells 1.5 times as wide moved it by at most 3% for four rough faces and by +13% for an oxidised one, and raised four lone adsorbates' cross-sections by 0 to 23%. A smearing of 0.2 eV can itself change a face's reflections. Quantum wave packets, in tight-binding models fitted to DFT, were run on wide unrelaxed films 4 to 10 nm thick, with a lifetime of 15 fs. Their rise over the bulk's resistivity was the following multiple of this model's for the same finite film: 1.07 to 1.4 for rough Cu(111) and Cu(100), 1.4 to 1.6 for rough Rh(111), 1.6 to 2.4 for rough Mo(100), 0.8 to 0.9 for flat Cu(111), 1.2 to 1.3 for flat Rh(111), and 1.6 to 1.9 for flat Mo(100). On flat Cu(100) they gave a rise of 2 to 4%, where this model gives under 0.5%."], "members": [{"member": "flat and bare", "r²SCAN": 0.075, "PBEsol": 0.071, "LAK": 0.069}, {"member": "one adsorbed C in the cell", "note": "It has one in each 128 Å².", "r²SCAN": 0.378, "PBEsol": 0.366, "LAK": 0.381}, {"member": "one adsorbed Cl in the cell", "note": "It has one in each 128 Å².", "r²SCAN": 0.133, "PBEsol": 0.13, "LAK": 0.136}, {"member": "one adsorbed F in the cell", "note": "It has one in each 128 Å².", "r²SCAN": 0.166, "PBEsol": 0.16, "LAK": 0.17}, {"member": "one adsorbed H in the cell", "note": "It has one in each 128 Å².", "r²SCAN": 0.17, "PBEsol": 0.163, "LAK": 0.169}, {"member": "one adsorbed N in the cell", "note": "It has one in each 128 Å².", "r²SCAN": 0.489, "PBEsol": 0.471, "LAK": 0.508}, {"member": "one adsorbed O in the cell", "note": "It has one in each 128 Å².", "r²SCAN": 0.288, "PBEsol": 0.279, "LAK": 0.298}], "agreement": {"margin": 0.02, "all methods": {"on_each_member's_sign": {"agree": 7, "disagree": 0}, "on_each_pair's_order": {"agree": 20, "disagree": 0, "too_close_to_tell": 1}}, "PBEsol against r²SCAN": {"on_each_member's_sign": {"agree": 7, "disagree": 0}, "on_each_pair's_order": {"agree": 20, "disagree": 0, "too_close_to_tell": 1}, "mean_difference": -0.00843, "mean_absolute_difference_as_percent_of_the_mean_size": 3.5, "mean_absolute_difference_in_changes_between_members_as_percent_of_their_mean_size": 3.5}, "LAK against r²SCAN": {"on_each_member's_sign": {"agree": 7, "disagree": 0}, "on_each_pair's_order": {"agree": 20, "disagree": 0, "too_close_to_tell": 1}, "mean_difference": 0.00457, "mean_absolute_difference_as_percent_of_the_mean_size": 2.7, "mean_absolute_difference_in_changes_between_members_as_percent_of_their_mean_size": 5.3}}}]}